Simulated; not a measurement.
{"reaction": "InCl2(NEt2) → InCl2(NHEt) + C2H4", "what": "Loss of an alkene from NEt2 in dichloro(diethylamido)indium, in the gas", "ligands": {"NEt2": "diethylamido", "NHEt": "ethylamido"}, "about": "Each species is calculated as one uncharged molecule in vacuum, in its lowest form found, whatever its form in a real solid, liquid or vapour. Molecules are chosen to fill series, and some have never been made.", "series": ["Loss of an alkene from NEt2 in MCl2(NEt2), in the gas", "Loss of an alkene from X in InCl2X, in the gas", "Loss of an alkene from NEt2 in In(NEt2)Z2, in the gas"], "method": {"program": "The DFT code, in Gaussian basis sets, with all electrons and scalar relativity (X2C).", "structures": "Shapes, conformers and spins were searched with the learned potential OrbMol-v2. The lowest few of each spin were then relaxed in PBE0-D3(BJ), which also gave the harmonic vibrations. That used x2c-TZVPPall on C and H, and the energies' basis on other atoms.", "energies": "Single points on those structures, each with a search for lower electronic states, in x2c-TZVPPall (quadruple zeta from K on) with added diffuse functions, and with no counterpoise correction. Open shells are unrestricted, and so is a singlet where that lowers it. Each species has the spin that is lowest in ωB97M-V, which is the main method. ωB97M(2) is a double hybrid.", "CCSD(T)": "On restricted Hartree–Fock orbitals, in x2c-TZVPPall, plus MP2's change on going to x2c-QZVPPall with added diffuse functions. Hf to Hg instead have cc-pwCVTZ-PP and cc-pwCVQZ-PP, with core potentials. The valence is correlated, with any shells just under it, and the rest is frozen. It isn't extrapolated to a complete basis.", "thermal_terms": "An ideal gas at 1 bar, of rigid rotors with PBE0-D3(BJ)'s unscaled harmonic vibrations. The entropy of modes under about 100 cm⁻¹ is damped by Grimme's formula. Only one conformer counts, so entropies and free energies of floppy molecules are rough. All the methods share these terms, and the spin–orbit shift.", "charges_and_bond_orders": "Intrinsic charges and spin populations come from the DFT code's own form of intrinsic atomic orbitals, and bond orders are Wiberg–Mayer indices in similar orbitals.", "spin_orbit_coupling": "Its shift is that of self-consistent two-component PBE0, in a triple-zeta basis with spin–orbit core potentials on heavy atoms. A light degenerate radical has its first-order lowering instead, and a free F, Cl or Br atom has its hydride's shift plus that lowering (an atom's from the DFT code's built-in PBE atom)."}, "check_against_measurements": "This kind of step is unchecked, as the check had no such case. On 16 measured enthalpies of reductive elimination (of H2, CH4, SiH4 or a halogen, mostly from groups 13 and 14), ωB97M-V is off by a mean of 11 kJ/mol (3.7%), and passes the marks that were set beforehand.", "check_of_the_search": "Of 139 random reactions that were searched again, with 2.5 times the effort and other random starts, 0 of 263 species and 2 of 32 saddles came out over 4 kJ/mol lower. The largest fall in a barrier was 41 kJ/mol (13%). The reaction enthalpies moved by a mean of 0.1 kJ/mol (0.04%). That leaves out 1 whose repeat hadn't ended.", "doubts": ["Some of these results are doubtful; see the notes after them."], "products_less_reactants": {"enthalpy_at_298_K_kJ_per_mol": {"ωB97M-V": 76.8, "PBE0-D3(BJ)": 89.6, "r²SCAN-D4": 81.5, "ωB97M(2)": 79.7, "CCSD(T)": 74.4}, "agreement": "The 5 values agree on its sign. They span 15 kJ/mol, or 20% of ωB97M-V's.", "its_parts_kJ_per_mol": {"ωB97M-V electronic energy": 87.4, "spin–orbit shift": 0.0, "PBE0-D3(BJ) zero-point energy": -13.6, "heating to 298 K": 3.0}, "PBE0-D3(BJ)_entropy_at_298_K_J_per_mol_K": 165, "ωB97M-V_Gibbs_energy_at_1_bar_kJ_per_mol": {"298 K": 28, "500 K": -7, "700 K": -41}, "D3(BJ)_dispersion's_part_of_PBE0's_value_kJ_per_mol": 14.0}, "barrier": {"path": "One step, in the reactant's spin, in which a hydrogen moves from the alkyl group's second carbon to the ligand's donor atom, whose bond to that group breaks. No other mechanism was searched, and one may be faster.", "search": "It's the lowest found in 32 tries with the learned potential OrbMol-v2, refined in PBE0-D3(BJ). Only the potential's own saddle, which lies close by, was followed downhill to both sides.", "check_against_measurements": "This kind of step is unchecked, as the check had no such case. A check on 9 measured activation energies (of β-hydride elimination from alkyls of B, Al and Ga, and of the decay of SiH4, Si2H6 and GeH4) missed its marks, as only 5 gave a saddle in PBE0. With ωB97M-V added for such saddles, 9 of the same cases give one, and ωB97M-V is off by a mean of 10 kJ/mol (6.3%), and most on Si2H6, whose saddle lies under its products. Its changes between like molecules are 83% off, and too few are clear for a verdict.", "from_the_separate_reactants_to_the_saddle_without_tunnelling": {"enthalpy_at_298_K_kJ_per_mol": {"ωB97M-V": 284.4, "PBE0-D3(BJ)": 252.6, "r²SCAN-D4": 234.9, "ωB97M(2)": 278.6, "CCSD(T)": 264.5}, "agreement": "The 5 values agree on its sign. They span 50 kJ/mol, or 17% of ωB97M-V's.", "its_parts_kJ_per_mol": {"ωB97M-V electronic energy": 301.1, "spin–orbit shift": 0.1, "PBE0-D3(BJ) zero-point energy": -16.7, "heating to 298 K": 0.0}, "PBE0-D3(BJ)_entropy_at_298_K_J_per_mol_K": 3, "ωB97M-V_Gibbs_energy_at_1_bar_kJ_per_mol": {"298 K": 283, "500 K": 283, "700 K": 282}, "D3(BJ)_dispersion's_part_of_PBE0's_value_kJ_per_mol": -0.9}, "saddle_in_PBE0-D3(BJ)": {"imaginary_wavenumber_cm⁻¹": 1649, "breaking": [{"bond": "C–H", "length_Å": 1.656, "order": 0.29}, {"bond": "N–C", "length_Å": 1.537, "order": 0.89}], "forming": [{"bond": "N–H", "length_Å": 1.163, "order": 0.57}], "moving_hydrogen's_intrinsic_charge_e": 0.27, "centre's_intrinsic_charge_e": 0.89, "atoms_Å": "In 0.000 0.000 0.000; Cl 1.294 0.297 1.913; Cl -2.285 -0.444 0.254; C -0.391 0.840 -3.302; C 0.023 -0.580 -2.984; N 0.913 -0.727 -1.803; C 2.348 -0.248 -2.071; C 2.945 -1.555 -2.426; H -1.037 1.255 -2.523; H -0.955 0.859 -4.236; H 0.468 1.501 -3.420; H -0.860 -1.197 -2.802; H 0.556 -1.021 -3.831; H 2.338 0.500 -2.863; H 2.725 0.218 -1.156; H 1.388 -1.783 -1.909; H 3.615 -2.007 -1.702; H 3.217 -1.730 -3.461"}}, "rates": {"method": "Transition-state theory for this one path, with no tunnelling or recrossing. It's capped where the step or its reverse would outrun the collisions of hard spheres 5 Å across. It's the forward rate alone, in the high-pressure limit, so a small molecule at a reactor's pressure can be far slower, and a surface far faster. The rates aren't checked against measurements, and an error of 10 kJ/mol changes one 8-fold at 300 °C. The methods share their entropies, whose error can be tenfold too, and isn't in the spread.", "200 °C": {"log10_of_the_rate_per_s": {"ωB97M-V": -18.2, "PBE0-D3(BJ)": -14.7, "r²SCAN-D4": -12.8, "ωB97M(2)": -17.6, "CCSD(T)": -16.0}, "spread_across_methods_in_powers_of_ten": 5.5, "in_ωB97M-V": {"set_by": "the saddle", "ΔH_kJ_per_mol": 285, "log10_of_the_prefactor_of_exp(−ΔH/RT)_per_s": 13.2}}, "300 °C": {"log10_of_the_rate_per_s": {"ωB97M-V": -12.7, "PBE0-D3(BJ)": -9.8, "r²SCAN-D4": -8.1, "ωB97M(2)": -12.1, "CCSD(T)": -10.8}, "spread_across_methods_in_powers_of_ten": 4.5, "in_ωB97M-V": {"set_by": "the saddle", "ΔH_kJ_per_mol": 285, "log10_of_the_prefactor_of_exp(−ΔH/RT)_per_s": 13.3}}, "400 °C": {"log10_of_the_rate_per_s": {"ωB97M-V": -8.7, "PBE0-D3(BJ)": -6.3, "r²SCAN-D4": -4.9, "ωB97M(2)": -8.3, "CCSD(T)": -7.2}, "spread_across_methods_in_powers_of_ten": 3.8, "in_ωB97M-V": {"set_by": "the saddle", "ΔH_kJ_per_mol": 285, "log10_of_the_prefactor_of_exp(−ΔH/RT)_per_s": 13.4}}}, "species": [{"species": "InCl2(NEt2)", "name": "dichloro(diethylamido)indium", "formula": "C4H10Cl2InN", "spin": "singlet", "starts_relaxed": {"by the learned potential": 32, "by DFT, until clearly higher": 3}, "in_PBE0-D3(BJ)": {"bonds_to_the_centre": [{"ligand": "Cl", "count": 1, "distances_Å": {"In–Cl": 2.31}, "bond_order": 0.9, "relaxed_force_constant_N_per_m": 215, "ligand's_intrinsic_charge_e": -0.36}, {"ligand": "Cl", "count": 1, "distances_Å": {"In–Cl": 2.324}, "bond_order": 0.88, "relaxed_force_constant_N_per_m": 205, "ligand's_intrinsic_charge_e": -0.38}, {"ligand": "NEt2", "count": 1, "distances_Å": {"In–N": 1.996}, "bond_order": 0.95, "relaxed_force_constant_N_per_m": 274, "ligand's_intrinsic_charge_e": -0.24}], "angles_degrees": {"Cl–In–Cl": [114], "Cl–In–N": [114, 131]}, "centre's_charge_e": {"intrinsic": 0.99, "Bader": 1.6}, "dipole_moment_D": 3.69, "highest_filled_level_eV": -6.68, "orbital_gap_eV": 4.75, "zero_point_energy_kJ_per_mol": 369.0, "entropy_at_298_K_J_per_mol_K": 469, "strongest_harmonic_infrared_bands_[cm⁻¹,km/mol]": [[373, 71], [1185, 54], [1233, 53], [2981, 68], [3000, 84]], "atoms_Å": "In 0.000 0.000 0.000; Cl 0.802 0.509 2.105; Cl -2.319 -0.074 -0.144; C 0.050 0.550 -3.756; C 0.151 -0.692 -2.885; N 0.941 -0.529 -1.678; C 2.370 -0.453 -1.889; C 3.156 -0.356 -0.603; H -0.443 1.360 -3.212; H -0.537 0.342 -4.653; H 1.031 0.903 -4.076; H -0.856 -1.015 -2.608; H 0.588 -1.515 -3.467; H 2.679 -1.356 -2.435; H 2.633 0.399 -2.532; H 2.937 0.570 -0.064; H 4.227 -0.365 -0.809; H 2.935 -1.195 0.061"}}, {"species": "InCl2(NHEt)", "name": "dichloro(ethylamido)indium", "formula": "C2H6Cl2InN", "spin": "singlet", "starts_relaxed": {"by the learned potential": 32, "by DFT, until clearly higher": 2}, "in_PBE0-D3(BJ)": {"bonds_to_the_centre": [{"ligand": "Cl", "count": 2, "distances_Å": {"In–Cl": 2.315}, "bond_order": 0.89, "relaxed_force_constant_N_per_m": 210, "ligand's_intrinsic_charge_e": -0.38}, {"ligand": "NHEt", "count": 1, "distances_Å": {"In–N": 1.999}, "bond_order": 0.95, "relaxed_force_constant_N_per_m": 253, "ligand's_intrinsic_charge_e": -0.28}], "angles_degrees": {"Cl–In–Cl": [117], "Cl–In–N": [119, 123]}, "centre's_charge_e": {"intrinsic": 1.03, "Bader": 1.6}, "dipole_moment_D": 3.29, "highest_filled_level_eV": -7.29, "orbital_gap_eV": 5.25, "zero_point_energy_kJ_per_mol": 221.2, "entropy_at_298_K_J_per_mol_K": 416, "strongest_harmonic_infrared_bands_[cm⁻¹,km/mol]": [[379, 76], [456, 70], [610, 38], [1139, 95], [3111, 41]], "atoms_Å": "In 0.000 0.000 0.000; Cl -0.546 -0.994 2.017; Cl -1.712 0.314 -1.518; C 2.964 1.752 1.359; C 2.935 0.431 0.612; N 1.924 0.336 -0.427; H 3.119 2.587 0.672; H 3.767 1.770 2.100; H 2.019 1.918 1.885; H 2.777 -0.386 1.321; H 3.914 0.248 0.153; H 2.085 0.982 -1.187"}}, {"species": "C2H4", "name": "ethylene", "formula": "C2H4", "smiles": "C=C", "spin": "singlet"}], "notes_on_the_results": {"doubts": ["The DFT code warned of the saddle in ωB97M-V (changed spin), so that method's value is less sure.", "The DFT code warned of the saddle in ωB97M(2) (changed spin), so that method's value is less sure.", "The DFT code warned of the saddle in r²SCAN-D4 (changed spin, unstable start), so that method's value is less sure."]}, "run_times": ["search over shapes, conformers and spins, with the learned potential OrbMol-v2, 3 runs (6 to 18 atoms): 14 to 158 s each on 4 vCPUs (AMD EPYC).", "PBE0-D3(BJ) relaxations and vibrations, in the DFT code, 2 runs (12 to 18 atoms): 172 to 337 s each on 8 vCPUs (AMD EPYC).", "single points in four functionals, with PBE0's charges and bond orders, in the DFT code, 3 runs (12 to 18 atoms): 82 to 216 s each on 8 vCPUs (AMD EPYC).", "PBE0-D3(BJ) relaxations and vibrations, in the DFT code (6 atoms): 10 s on 4 vCPUs (AMD EPYC).", "single points in four functionals, with PBE0's charges and bond orders, in the DFT code (6 atoms): 17 s on 4 vCPUs (AMD EPYC).", "PBE0 single points without and with spin–orbit coupling, in the DFT code, 2 runs (18 atoms): 18 to 287 s each on 8 vCPUs (AMD EPYC).", "CCSD(T) in a triple-zeta basis, and MP2 in a quadruple-zeta one, in the DFT code, 2 runs (18 atoms): 268 to 287 s each on 32 vCPUs (AMD EPYC).", "PBE0 single points without and with spin–orbit coupling, in the DFT code, 2 runs (6 to 12 atoms): 3 to 14 s each on 4 vCPUs (AMD EPYC).", "CCSD(T) in a triple-zeta basis, and MP2 in a quadruple-zeta one, in the DFT code (12 atoms): 105 s on 16 vCPUs (AMD EPYC).", "CCSD(T) in a triple-zeta basis, and MP2 in a quadruple-zeta one, in the DFT code (6 atoms): 5 s on 4 vCPUs (AMD EPYC).", "search for the saddle point, with the learned potential OrbMol-v2 (18 atoms): 299 s on 4 vCPUs (AMD EPYC).", "PBE0-D3(BJ) saddle search and vibrations, in the DFT code (18 atoms): 402 s on 8 vCPUs (AMD EPYC)."]}